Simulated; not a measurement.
{"formula": "Mg6ZrS8", "space_group": "Fm-3m", "property": "effective masses", "method": {"name": "r²SCAN without spin–orbit coupling or phonons, as the bare bands' conductivity masses, averaged over each edge's carriers at 300 K", "program": "The DFT code and BoltzTraP2 26.3.1", "known_error": "In our tests against HSE06 with spin–orbit coupling, r²SCAN's mean masses were 8% off for the electrons of 12 semiconductors and 13% off for the holes of nine, which were mostly too light."}, "notes": ["The distance to the next band is the least at one k-point, among the states within 0.1 eV of the edge.", "Spin–orbit coupling splits a degenerate valence top, and in our tests on nine cubic crystals made the holes' density-of-states mass 1.8 times lighter.", "Coordinates of k are in the reciprocal axes of the conventional cell.", "The remaining notes are on the crystal's structure and ground state.", "The gap in r²SCAN is typically 20 to 30% too narrow, by our tests."], "caution": "Some of these results are doubtful; see the notes after them.", "structure": {"cell": {"a": 10.441}, "sites": [["Mg", "24d", 0, 0.25, 0.25], ["Zr", "4a", 0, 0, 0], ["S", "8c", 0.25, 0.25, 0.25], ["S", "24e", 0.2457, 0, 0]], "relaxed_in": "r²SCAN", "starting_structure": "a calculated one, made by putting other elements into a structure from the Materials Project or the Crystallography Open Database and relaxing it with the learned potential PET-OMat"}, "values": {"electron_mass_mₑ": 0.98, "electron_density_of_states_mass_mₑ": 4.6, "effective_density_of_conduction_states_at_300_K_per_cm3": 2.5e+20, "conduction_bottom_at": "X", "distance_to_the_next_conduction_band_eV": 0.0, "hole_mass_mₑ": 1.2, "hole_density_of_states_mass_mₑ": 4.5, "effective_density_of_valence_states_at_300_K_per_cm3": 2.4e+20, "valence_top_at": "Γ", "distance_to_the_next_valence_band_eV": 0.0}, "ground_state": {"method": "r²SCAN", "program": "dft", "energy_above_hull_meV_per_atom": 17, "magnetic_order": "none"}, "notes_on_the_results": {"notes": ["Three bands meet at the valence top.", "HSE06 puts the conduction bottom near k = (0.67, 0, 0), so the electrons' masses may differ from these."]}, "run_times": {"this_property": ["r²SCAN single point with band energies, 2 runs (15 atoms, 3×3×3 k-mesh): 6 s (bands at 2 k-points) and 8 s (bands at 16 k-points) on 4 vCPUs (AMD EPYC).", "r²SCAN single point with band energies, 5 runs (15 atoms, 3×3×3 k-mesh): from 10 s (bands at 88 k-points) to 17 s (bands at 320 k-points) on 16 vCPUs (AMD EPYC), summing to 66 s.", "BoltzTraP2, band interpolation and Boltzmann transport (15 atoms, 6 bands, 432 irreducible k-points): 9 s on 4 vCPUs (AMD EPYC).", "Together these used 19 vCPU-minutes."]}}